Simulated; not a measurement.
{"material": "amorphous In₃₈Zn₃₇Al₂₅ oxide", "family": "amorphous oxide semiconductors", "design": {"base": "In", "second": "Al", "second_percent": 25, "third": "Zn", "third_percent": 37, "fourth": null, "fourth_percent": 0}, "nominal_atomic_percent": {"Al": 10.8, "In": 16.41, "O": 56.8, "Zn": 15.98}, "method": "One cell of this glass, which learned potentials quenched from the melt and DFT then relaxed. One cell's values scatter about the glass's. Springs kept the hot anions from pairing. So fast a quench leaves more disorder than a real glass has, and the composition may really crystallise or unmix. VASP then calculated the cells in r²SCAN+rVV10 at one k-point, without spin. A cell counts as relaxed if no force is over 0.15 eV/Å. A learned potential proposes how the ions follow a strain or a field, and directions in which it slides are pinned. That can leave one cell's modulus a fifth too high. The moduli are Voigt's averages, an upper bound. Neighbours are counted within 1.32 times the cation's usual distance to its three nearest anions, and their means are over the cations. The mean bond length averages each kind of bond's median. The formation energy is from the elements' crystals and molecules, whose runs had their own cutoff and k-meshes, with no correction. The electrons' responses are plain r²SCAN's. ε∞ is from our DFT code, by perturbation theory on a 3×3×3 mesh, with the cells as VASP had relaxed them. The ions' part of κ is VASP's, with Born charges from a finite field at one k-point. The spectrum is VASP's, of independent electrons on a 3×3×3 mesh, with the empty bands raised by HSE06's shift. Tauc's line is fitted where α is 30,000 to 200,000 per cm, and no gap is given where it ends well below the cells' lowest transitions. The index is at 633 nm, from our DFT code's ε∞, with that spectrum's dispersion.", "check_against_measurements": {"summary": "Against measurements on dense films and bulk glasses of oxides and oxynitrides, this method's mean error, and its root-mean-square error in a change, were: density 1% low and 5% (45 cases); Young's modulus 18% low and 21% (29 cases); index 1% high and 3% (34 cases); dielectric constant κ 3% low and 37% (76 cases); Tauc gap 13% low and 23% (31 cases, and 1 with no value). Over amorphous materials of all sorts, they were 1% high and 2% for 50 bond lengths, and 1% high and 13% for 53 coordination numbers. No formation energy or thermal conductivity was compared. Those cases had ε∞ from VASP's finite field at one k-point, so the index and κ with our DFT code's ε∞ haven't been compared with measurements.", "properties": {"density": {"bar": "met", "least_change_taken_as_resolved": "12%"}, "Young's modulus": {"bar": "missed, with an error in a change of 21% (23% among films), against a bar of 11% and 64% for predicting no change", "least_change_taken_as_resolved": "26%"}, "refractive index": {"bar": "missed, with an error in a change of 4.1% among films, against a bar of 3.5% and 19% for predicting no change", "least_change_taken_as_resolved": "7%"}, "dielectric constant κ": {"bar": "missed, with an error in a change of 37% (45% among films), against a bar of 15% and 90% for predicting no change", "least_change_taken_as_resolved": "57%"}, "mean bond length": {"bar": "missed, with an error in a change of 2.7% among films, against a bar of 2% and 22% for predicting no change", "least_change_taken_as_resolved": "4%"}, "mean coordination number": {"bar": "missed, with an error in a change of 13% (15% among films), against a bar of 10% and 69% for predicting no change", "least_change_taken_as_resolved": "17%"}}}, "atoms_in_the_cell": {"Al": 11, "In": 17, "O": 58, "Zn": 16}, "density_g_per_cm3": 5.648, "youngs_modulus_gpa": 115.958, "mean_coordination": 4.909, "mean_bond_length_angstrom": 2.033, "formation_energy_ev_per_atom": -2.093, "static_dielectric_constant": 12.933, "refractive_index": 2.027, "bulk_modulus_gpa": 106.881, "shear_modulus_gpa": 43.951, "electronic_dielectric_constant": 3.934, "hse06_gap_between_levels_at_gamma_ev": 2.591, "failures": [], "structure_from_the_learned_potential": {"cubic_cell_side_angstrom": 10.781, "positions_angstrom": {"Al": [[1.196, 2.995, 10.248], [7.062, 2.816, 2.187], [4.807, 6.998, 10.654], [9.549, 2.585, 4.002], [7.486, 1.074, 7.516], [2.866, 6.828, 2.378], [7.075, 5.865, 1.4], [9.944, 7.506, 4.959], [5.65, 7.527, 3.599], [4.537, 4.147, 0.414], [5.521, 5.568, 5.919]], "In": [[2.351, 5.534, 5.171], [1.844, 6.062, 10.315], [2.184, 2.058, 5.248], [7.417, 7.612, 6.729], [10.216, 10.413, 6.0], [2.029, 10.467, 8.275], [9.175, 9.829, 9.017], [1.632, 3.662, 2.384], [4.033, 9.68, 0.291], [7.338, 10.522, 4.28], [9.166, 3.564, 0.226], [3.359, 2.905, 8.099], [4.577, 10.2, 5.859], [8.531, 4.371, 6.95], [7.345, 9.148, 1.016], [4.431, 1.358, 2.868], [5.876, 1.368, 10.293]], "O": [[2.697, 8.139, 3.618], [9.295, 0.855, 4.481], [8.467, 7.908, 8.549], [4.86, 3.29, 9.609], [8.299, 9.732, 2.7], [1.745, 5.583, 3.226], [8.62, 8.919, 5.565], [3.62, 6.882, 9.351], [4.381, 0.039, 9.298], [3.962, 6.308, 6.203], [9.19, 0.667, 7.564], [1.879, 9.797, 10.281], [4.404, 6.261, 3.287], [0.537, 2.735, 3.944], [0.371, 4.387, 0.719], [0.848, 6.896, 5.892], [1.881, 1.696, 8.975], [0.127, 9.338, 7.85], [8.881, 2.806, 2.363], [10.399, 2.234, 9.988], [8.541, 3.71, 4.945], [7.169, 0.156, 9.01], [7.268, 2.65, 0.37], [8.413, 4.587, 9.163], [6.428, 1.625, 3.458], [7.001, 2.744, 7.534], [5.588, 8.638, 7.132], [3.297, 0.117, 1.742], [2.214, 2.451, 0.785], [8.716, 5.838, 0.757], [1.075, 0.83, 6.573], [6.563, 6.623, 4.89], [3.86, 7.784, 1.141], [3.276, 3.039, 3.633], [5.394, 4.045, 5.156], [2.285, 3.905, 6.475], [5.106, 3.042, 1.653], [4.052, 1.632, 6.605], [1.161, 7.19, 1.188], [3.254, 0.312, 4.422], [9.326, 9.19, 0.151], [9.158, 6.428, 6.3], [5.782, 5.508, 0.159], [6.543, 0.48, 6.119], [6.652, 7.414, 2.105], [6.548, 5.557, 7.356], [5.941, 8.314, 10.285], [0.727, 10.341, 1.988], [0.157, 9.055, 4.547], [9.53, 6.558, 3.542], [5.591, 9.218, 4.193], [6.902, 4.613, 2.614], [3.226, 5.185, 0.949], [2.037, 4.225, 9.239], [5.884, 10.686, 0.995], [10.377, 3.53, 7.097], [0.208, 6.247, 8.981], [2.942, 9.188, 6.844]], "Zn": [[8.089, 5.363, 4.062], [9.009, 6.387, 9.647], [1.679, 0.639, 0.686], [10.432, 6.14, 1.913], [5.787, 2.377, 5.85], [10.728, 1.925, 8.013], [0.82, 4.756, 7.745], [10.542, 7.436, 7.555], [1.91, 8.471, 5.33], [10.024, 10.298, 3.068], [3.917, 7.592, 7.613], [0.44, 8.915, 0.64], [2.305, 9.893, 3.097], [5.821, 9.528, 8.779], [4.823, 4.365, 3.332], [6.511, 4.265, 8.922]]}}, "structure_relaxed_by_dft": {"cubic_cell_side_angstrom": 10.748, "positions_angstrom": {"Al": [[1.21, 2.989, 10.194], [7.042, 2.798, 2.177], [4.808, 6.97, 10.625], [9.52, 2.575, 3.99], [7.464, 1.086, 7.508], [2.842, 6.794, 2.354], [7.057, 5.843, 1.403], [9.919, 7.485, 4.943], [5.602, 7.5, 3.595], [4.508, 4.116, 0.415], [5.494, 5.56, 5.918]], "In": [[2.348, 5.538, 5.126], [1.835, 6.041, 10.276], [2.189, 2.051, 5.22], [7.394, 7.586, 6.717], [10.196, 10.386, 5.983], [2.04, 10.45, 8.251], [9.159, 9.831, 9.007], [1.636, 3.641, 2.364], [3.998, 9.639, 0.28], [7.317, 10.476, 4.286], [9.146, 3.552, 0.215], [3.363, 2.92, 8.041], [4.557, 10.181, 5.85], [8.502, 4.353, 6.941], [7.309, 9.114, 1.014], [4.427, 1.314, 2.838], [5.842, 1.371, 10.264]], "O": [[2.678, 8.096, 3.609], [9.261, 0.853, 4.473], [8.453, 7.911, 8.519], [4.833, 3.28, 9.576], [8.254, 9.706, 2.687], [1.698, 5.56, 3.198], [8.603, 8.888, 5.55], [3.614, 6.855, 9.332], [4.363, 0.029, 9.256], [3.934, 6.291, 6.196], [9.164, 0.678, 7.536], [1.872, 9.756, 10.241], [4.36, 6.22, 3.301], [0.541, 2.712, 3.92], [0.383, 4.373, 0.69], [0.834, 6.873, 5.878], [1.9, 1.704, 8.94], [0.134, 9.332, 7.837], [8.861, 2.792, 2.35], [10.381, 2.196, 9.969], [8.504, 3.685, 4.938], [7.155, 0.169, 9.006], [7.259, 2.634, 0.357], [8.399, 4.583, 9.136], [6.409, 1.625, 3.472], [6.977, 2.752, 7.52], [5.572, 8.615, 7.098], [3.26, 0.101, 1.729], [2.238, 2.45, 0.763], [8.695, 5.82, 0.766], [1.087, 0.83, 6.546], [6.53, 6.606, 4.881], [3.863, 7.75, 1.146], [3.278, 3.013, 3.604], [5.38, 4.039, 5.157], [2.286, 3.902, 6.426], [5.106, 3.0, 1.63], [4.051, 1.613, 6.574], [1.177, 7.166, 1.187], [3.234, 0.295, 4.402], [9.293, 9.143, 0.156], [9.12, 6.396, 6.276], [5.767, 5.473, 0.159], [6.532, 0.468, 6.119], [6.603, 7.382, 2.103], [6.513, 5.56, 7.358], [5.941, 8.281, 10.253], [0.701, 10.318, 1.963], [0.164, 9.035, 4.523], [9.488, 6.541, 3.528], [5.556, 9.192, 4.183], [6.872, 4.588, 2.611], [3.212, 5.165, 0.964], [2.042, 4.226, 9.189], [5.842, 10.661, 1.006], [10.35, 3.521, 7.072], [0.206, 6.239, 8.956], [2.935, 9.163, 6.833]], "Zn": [[8.054, 5.348, 4.069], [8.978, 6.394, 9.631], [1.657, 0.647, 0.671], [10.424, 6.105, 1.929], [5.792, 2.359, 5.802], [10.71, 1.92, 7.981], [0.827, 4.771, 7.683], [10.499, 7.435, 7.545], [1.91, 8.453, 5.325], [9.976, 10.289, 3.046], [3.903, 7.578, 7.604], [0.438, 8.875, 0.63], [2.26, 9.854, 3.092], [5.822, 9.496, 8.745], [4.819, 4.331, 3.326], [6.485, 4.282, 8.926]]}}, "run_times": ["r²SCAN response to a field in our DFT code, 4 runs (102 to 104 atoms): 30 to 31 s each on one H100."]}